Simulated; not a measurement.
{"formula": "HgGa4As4Se", "space_group": "R3m", "property": "point defect", "of": {"defect": "As on Se's site"}, "method": {"name": "HSE06 supercell at one k-point, with the atoms held where r²SCAN+rVV10 left them after a search in PBEsol, and corrected for its size", "program": "VASP 6.6.1, with our DFT code for the band gap and the permittivities, our DFT code for the step to the valence-band top, and pydefect 0.10.1 for the correction", "known_error": "This sort of defect wasn't checked systematically, but donors' levels deeper than 0.1 eV were 0.3 eV from measured ones on average, and anion vacancies' 0.5 eV. Any check of this hybrid's levels against measurement, here or in the notes, used r²SCAN's step from the supercell's highest filled level to the valence-band top. None was repeated with the hybrid's own step, which is used here. That step is calculated in our DFT code, and is taken to be the same in VASP."}, "notes": ["Charges from +1 to −1 were calculated, in a supercell of 70 atoms whose images lie 10.7 Å apart. There, at one mean-value k-point, away from Γ, VASP relaxed ten defect structures with PBEsol, and then, with r²SCAN+rVV10, the best at each charge that the defect held. A relaxation stops, often at its first step in the second functional, once it is predicted to gain under 4 meV more in the first or 8 meV in the second, and that gain is counted. One that runs out of steps may have up to 50 meV left. The size correction (after Kumagai and Oba) uses a static permittivity of 14.7 to 15.8 by axis.", "Only the nearest neighbours are listed, so longer bonds may be left out.", "The remaining notes are on the crystal's structure and ground state.", "Without spin–orbit coupling, a narrow gap in r²SCAN+rVV10 of a compound of Sb, Te, Hg or Tl can be too wide as well as too narrow.", "With spin–orbit coupling a gap in r²SCAN+rVV10 is usually too narrow, so it needn't be nearer the real one than the gap without."], "caution": "Some of these results are doubtful; see the notes after them.", "values": {"host_band_gap_eV": 0.98, "stable_charges": [0, -1], "transition_levels": [{"charges": "0/-1", "above_valence_band_eV": null, "below_conduction_band_eV": null}]}, "structure": {"cell": {"a": 4.026, "c": 50.365}, "sites": [["Hg", "3a", 0, 0, 0], ["Ga", "3a", 0, 0, 0.1949], ["Ga", "3a", 0, 0, 0.3992], ["Ga", "3a", 0, 0, 0.5925], ["Ga", "3a", 0, 0, 0.7971], ["As", "3a", 0, 0, 0.0503], ["As", "3a", 0, 0, 0.2436], ["As", "3a", 0, 0, 0.4479], ["As", "3a", 0, 0, 0.8457], ["Se", "3a", 0, 0, 0.6402]], "relaxed_in": "r²SCAN+rVV10", "starting_structure": "a calculated one, made by putting other elements into a structure from the Materials Project or the Crystallography Open Database and relaxing it with the learned potential PET-OMat"}, "ground_state": {"method": "r²SCAN+rVV10", "program": "our DFT code", "energy_above_hull_meV_per_atom": 17, "magnetic_order": "none"}, "notes_on_the_results": {"notes": ["VASP then ran HSE06 on three of the defect's structures and on the perfect cell, with the atoms held. Those are the states that were stable in r²SCAN or might become so, and the hybrid hasn't tested any other charge. The valence-band top is the perfect cell's highest level, moved by HSE06's own step from its k-point to the true top, and the gap of 1.0 eV is HSE06's by our DFT code. These values leave out spin–orbit coupling, which narrows the ground state's gap by 0.11 eV. The step from the perfect cell's highest filled level to the valence-band top is 0.22 eV, by two HSE06 runs in our DFT code on r²SCAN+rVV10's structures: the perfect supercell at its one k-point, and the crystal's own cell on a k-mesh. Having only one k-point shifts that level, usually downwards through the exact exchange, and counting the step from it cancels that error.", "A carrier is widely spread in the hybrid. In so small a cell its exchange with itself and the size correction then make its level too deep, so that isn't settled. In our tests such acceptors came out 0.15 to 0.35 eV deeper than measured.", "As the Fermi level rises through the gap, the defect's charge goes from 0 to −1. (0/−1) isn't settled, and came out 0.35 eV above the valence-band top and 0.64 eV below the conduction-band bottom. No positive state was found to be stable in the gap (though the crossing (+1/0) lies only 0.29 eV inside the valence band).", "Counting from the valence-band top, the study from r²SCAN+rVV10's energies, in the same gap, has (0/−1) at 0.21 eV.", "At a charge of −1, it has 1 Ga at 2.38 Å and 3 Hg at 2.52 Å, where Se had 1 Ga at 2.40 Å and 3 Hg at 2.68 Å. At a charge of 0, with one unpaired electron and 52% of the atoms' spin on one As and two Se, it has 1 Ga at 2.38 Å and 3 Hg at 2.56 to 2.59 Å, where Se had 1 Ga at 2.40 Å and 3 Hg at 2.68 Å.", "At a charge of 0 a carrier has a wide orbital, which in so small a cell gains up to 0.08 eV too much by exchange with itself, so it may be bound that much less."]}, "run_times": {"this_property": ["Our DFT code, r²SCAN single point, 2 runs (10 atoms): 11 s (49 k-points) and 15 s (196 k-points) on 4 vCPUs (AMD EPYC).", "Our DFT code, r²SCAN single point with band energies (10 atoms, 121 k-points, bands at 88 k-points): 20 s on 16 vCPUs (AMD EPYC).", "Our DFT code, r²SCAN single point with band energies (10 atoms, 121 k-points, bands at 3 k-points): 15 s on 4 vCPUs (AMD EPYC).", "Our DFT code, HSE06 single point (10 atoms, 100 k-points): 1.9 min on 16 vCPUs (AMD EPYC).", "Our DFT code, r²SCAN single point with band energies (10 atoms, 100 k-points, bands at 4 k-points): 12 s on 4 vCPUs (AMD EPYC).", "Our DFT code, r²SCAN DFPT Γ-point phonons, permittivity and Born charges with their ground state (10 atoms, 196 k-points, further k-points of its own for the field's response): 3.1 min on 16 vCPUs (AMD EPYC).", "pydefect, finite-size charge corrections, 11 runs: 2 to 3 s each on 4 vCPUs (AMD EPYC), summing to 24 s.", "Our DFT code, HSE06 single point of the perfect supercell for the step to the valence-band top (70 atoms, 1 k-point): 23 s on 16 vCPUs (Intel Xeon).", "Our DFT code, HSE06 single point with band edges for the step to the valence-band top (10 atoms, 98 k-points): 19 s on 16 vCPUs (Intel Xeon).", "Its runs, timed or not, include those on the perfect crystal, and the semilocal search for the defect's structures."]}}